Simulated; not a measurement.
{"formula": "Mg3PdAg2", "space_group": "P4/mmm", "property": "optical response and colour of a metal", "method": {"name": "r²SCAN", "program": "dft", "known_error": "In our tests on 21 metals, its reflectance near 633 nm missed the measured one by 4 percentage points in the median, but by 19 to 28 in copper, TiN and AuAl₂, and in an earlier test by 38 in VN."}, "notes": ["The spectrum is that of independent particles, without local fields or spin–orbit coupling. The free electrons' damping isn't calculated, but taken as 0.1 eV. The transitions between bands are smeared by 0.1 eV, and their lifetimes, which would smooth peaks and dips, are left out.", "A reflectance is a flat surface's at normal incidence, and the colour is that of its mirror reflection in daylight. They and ε are means over polarisations. The film is free-standing and has that mean ε, and the sunlight is AM1.5G. The sphere is far smaller than the wavelength, and a value for a range is a mean over photon energy. The dip is the lowest clear local minimum from 390 to 750 nm, and its place is only rough.", "r²SCAN puts the filled d bands of Ag too high, so any transitions from them begin too low, in a true metal by some tenths of an eV.", "The lowest plasmon is taken as the first energy at which ε₁ rises through zero with an ε₂ under 2, or under 5 if that zero is sharp. The strongest peak of energy loss can lie far higher."], "structure": {"cell": {"a": 3.225, "c": 9.96}, "sites": [["Mg", "1a", 0, 0, 0], ["Mg", "2g", 0, 0, 0.3472], ["Pd", "1d", 0.5, 0.5, 0.5], ["Ag", "2h", 0.5, 0.5, 0.1746]], "relaxed_in": "r²SCAN", "starting_structure": "a calculated one from the Alexandria database"}, "values": {"unscreened_plasma_energy_of_free_electrons_eV": 7.89, "least_unscreened_plasma_energy_over_polarisations_eV": 7.3, "polarisation_of_plasmon_and_onset": "across c", "lowest_plasmon_eV": 7.87, "interband_onset_eV": null, "reflectance_percent": {"450 nm": 72, "550 nm": 71, "633 nm": 75, "650 nm": 79}, "permittivity_at_633_nm": {"ε1": -12, "ε2": 7.6}, "dip_in_reflectance": {"wavelength_nm": 490, "reflectance_percent": 67}, "interband_ε2": {"0.5 eV": 60, "0.75 eV": 41, "1 eV": 14, "1.25 eV": 6.1, "1.5 eV": 4.1, "2 eV": 7.5, "3 eV": 5.0, "5 eV": 3.0}, "plasmonic_quality_−ε1/ε2_at_633_nm": 1.5, "colour_CIELAB": {"L*": 87, "a*": 2, "b*": 0, "C*": 2}, "sunlight_absorbed_by_an_opaque_piece_percent": 17, "daylight_through_a_10_nm_film_percent": 36, "width_of_hyperbolic_range_eV": 0.0, "absorption_of_a_small_sphere_in_water_um2_per_um3": {"400 to 700 nm": 21, "700 to 1350 nm": 1.4}, "mean_interband_ε2_from_800_to_2500_nm": 22}, "ground_state": {"method": "r²SCAN", "program": "dft", "energy_above_hull_meV_per_atom": 0, "magnetic_order": "none"}, "notes_on_the_results": {"notes": ["The free electrons' plasma energy is 7.89 eV (8.2 across c and 7.3 along c). The plasmon is given for light polarised across c, where the crystal conducts best. With the transitions between bands, the lowest plasmon lies at 7.87 eV, where that polarisation's ε₁ rises through zero and ε₂, with the free electrons' part, is 1.6. By axis, the lowest plasmons are: 7.87 eV across c and 7.82 eV along c.", "Up to 8 eV, the mean ε₂ of the transitions between bands has a local peak of 9.9 at 2.2 eV. For light polarised across c, the ε₂ of the transitions between bands is already over 1 at 0.3 eV, the lowest energy that is looked at, so no onset is given. A clear window, in which it stays under 1 just above the plasmon, is looked for only where the plasmon lies under 5 eV.", "Between 0.5 and 5 eV, a small sphere of it in water absorbs with its most prominent peak at 3.91 eV, where its cross-section for each volume is 132 μm² per μm³ and ε is −3.2 + 3.1i. The sphere's plasmon needs ε₁ near −3.5 and a small ε₂."]}, "run_times": {"this_property": ["r²SCAN single point with independent-particle optics (6 atoms, 588 k-points, 147-point k-mesh for the optics, 82 bands, k·p interpolation between the k-points): 39 s on 4 vCPUs (AMD EPYC)."]}}